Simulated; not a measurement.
{"formula": "La2MgIr4Sn3", "space_group": "P-4m2", "property": "optical response and colour of a metal", "method": {"name": "r²SCAN", "program": "dft", "known_error": "In our tests on 21 metals, its reflectance near 633 nm missed the measured one by 4 percentage points in the median, but by 19 to 28 in copper, TiN and AuAl₂, and in an earlier test by 38 in VN."}, "notes": ["The spectrum is that of independent particles, without local fields or spin–orbit coupling. The free electrons' damping isn't calculated, but taken as 0.1 eV. The transitions between bands are smeared by 0.1 eV, and their lifetimes, which would smooth peaks and dips, are left out.", "A reflectance is a flat surface's at normal incidence, and the colour is that of its mirror reflection in daylight. They and ε are means over polarisations. The film is free-standing and has that mean ε, and the sunlight is AM1.5G. The sphere is far smaller than the wavelength, and a value for a range is a mean over photon energy. The dip is the lowest clear local minimum from 390 to 750 nm, and its place is only rough.", "r²SCAN misplaces the f levels of La, so the transitions from or to them are unreliable.", "The lowest plasmon is taken as the first energy at which ε₁ rises through zero with an ε₂ under 2, or under 5 if that zero is sharp. The strongest peak of energy loss can lie far higher. Over 8 eV ε₁ often grazes zero, so the plasmon can be many eV wide, and another zero could have counted. Its energy hasn't been tested against measurement."], "values": {"unscreened_plasma_energy_of_free_electrons_eV": 3.57, "least_unscreened_plasma_energy_over_polarisations_eV": 3.21, "polarisation_of_plasmon_and_onset": "across c", "lowest_plasmon_eV": 14.22, "interband_onset_eV": null, "reflectance_percent": {"450 nm": 53, "550 nm": 52, "633 nm": 49, "650 nm": 47}, "permittivity_at_633_nm": {"ε1": 6.1, "ε2": 19}, "dip_in_reflectance": {"wavelength_nm": 670, "reflectance_percent": 47}, "interband_ε2": {"0.5 eV": 39, "0.75 eV": 33, "1 eV": 28, "1.25 eV": 21, "1.5 eV": 19, "2 eV": 20, "3 eV": 12, "5 eV": 7.5}, "colour_CIELAB": {"L*": 77, "a*": -1, "b*": -1, "C*": 2}, "sunlight_absorbed_by_an_opaque_piece_percent": 46, "daylight_through_a_10_nm_film_percent": 23, "width_of_hyperbolic_range_eV": 0.0, "absorption_of_a_small_sphere_in_water_um2_per_um3": {"400 to 700 nm": 15, "700 to 1350 nm": 6.1}, "mean_interband_ε2_from_800_to_2500_nm": 27}, "structure": {"cell": {"a": 4.376, "c": 11.255}, "sites": [["La", "2g", 0, 0.5, 0.2507], ["Mg", "1a", 0, 0, 0], ["Ir", "1c", 0.5, 0.5, 0.5], ["Ir", "1d", 0, 0, 0.5], ["Ir", "2g", 0, 0.5, 0.8611], ["Sn", "1b", 0.5, 0.5, 0], ["Sn", "2g", 0, 0.5, 0.6284]], "relaxed_in": "r²SCAN", "starting_structure": "a calculated one from the Alexandria database"}, "ground_state": {"method": "r²SCAN", "program": "dft", "energy_above_hull_meV_per_atom": 37, "magnetic_order": "none"}, "notes_on_the_results": {"notes": ["The free electrons' plasma energy is 3.57 eV (3.7 across c and 3.2 along c). The plasmon is given for light polarised across c, where the crystal conducts best. That polarisation's ε₁ first rises through zero at 0.84 eV, but with an ε₂ of 18 that is too damped to count as a plasmon. The lowest zero that is sharp, or has little loss, is the plasmon at 14.22 eV.", "For light polarised across c, the ε₂ of the transitions between bands is already over 1 at 0.3 eV, the lowest energy that is looked at, so no onset is given. A clear window, in which it stays under 1 just above the plasmon, is looked for only where the plasmon lies under 5 eV.", "At 633 nm, depending on the polarisation, it reflects 51% across c and 43% along c, a contrast of 8 points.", "The absorption of a small sphere of it in water has no strong, clear peak between 0.5 and 5 eV, but rises to 54 μm² per μm³ by 5 eV. The sphere's plasmon needs ε₁ near −3.5 and a small ε₂.", "From 5.96 eV to 6.97 eV, ε₁ is negative for one polarisation and positive for another, and that is the widest of several such stretches. But to count as hyperbolic it has to be larger in size than ε₂ in both, and no such range is 0.05 eV wide. Within that stretch it comes nearest at 6.64 eV, where ε is 0.67 + 5.9i across c and −1.0 + 4.8i along c."]}, "run_times": {"this_property": ["r²SCAN single point with independent-particle optics (10 atoms, 294 k-points, 147-point k-mesh for the optics, 180 bands, k·p interpolation between the k-points): 1.9 min on 4 vCPUs (AMD EPYC)."]}}